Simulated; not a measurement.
{"property": "formation energy and charge levels of a defect in a 2D semiconductor or insulator", "host": "monolayer h-BN (honeycomb)", "formula": "BN", "defect": "As on a site of B beside an adatom of H", "symbol": "As_B–H_ad", "series": ["Atoms on a site of B, beside an adatom of H, in monolayer h-BN, with what is put in changing", "Monolayers with As on the site of a cation beside H as an adatom, with the host changing"], "method": "Plane-wave PAW DFT in our DFT code, on a free-standing monolayer that repeats only in its plane, with no symmetry and no vibrations. r²SCAN+rVV10 made 90 rough relaxations in a cell of 50 sites at one k-point, from different sites, remade bonds, random moves and net spins, and from the lowest neutral shapes among 120 relaxations in a learned potential. The search had no starts from the learned potential PET-MAD. In 3,051 other cases its starts gave a neutral form over 0.1 eV (4% of a typical gap) below the other first starts' in 1.0%, and such a form of another defect in 2.4%. That test covered only neutral states. r²SCAN+rVV10 relaxed the lowest few at each charge in the main cell of 162 sites at Γ, and HSE06, which has no dispersion here, relaxed the lowest few of those, and each charge's shape at the next. r²SCAN+rVV10 also tried HSE06's lowest. rev-vdW-DF2 relaxed only r²SCAN+rVV10's lowest, or failing that HSE06's. Each of these three functionals has its own lattice, which is held. Forces were brought under 0.025 eV/Å. The charges from −2 to +2 were tried. The screened hybrid is a single point on HSE06's structure. It is r²SCAN with a share of exact exchange that follows the sheet's calculated screening, from 18% at short range to 100% at long range. Spin–orbit coupling is only in the values that name it, which are single points with any moment along the normal. Each listed charge's lowest state in the main cell was tested by our DFT code's search for lower electronic states. A charged cell is corrected to a lone defect by our own form of the dielectric-slab correction (after Komsa and others, Phys. Rev. X 4, 031044), with r²SCAN+rVV10's static polarisabilities and the far atoms' potentials.", "lab_check_and_known_error": "This kind missed its lab check for levels, sites and ionisation energies, and passed it for the type of doping. The levels were measured by tunnelling in Mo and W dichalcogenides on substrates, while these sheets are free, and are themselves uncertain by 0.1 to 0.35 eV. With spin–orbit shifts added, HSE06's one-electron levels missed 21 measured depths by 0.30 eV on average (14% of the gap, against a mark of 10%), mostly by being shallower, and ordered 87% of clearly different pairs rightly. Its charge transition levels missed 12 by 0.29 eV (15%), the screened hybrid's by 0.27 (14%), and both ordered only 55% rightly. HSE06 had the measured type of doping in 24 of 26 cases, and the site, shape or spin in 10 of 14, some of them measured on thicker crystals, and two hosts' ionisation energies missed by 3% on average. Before doubtful measurements were set aside those were 25 of 29, 10 of 15 and, for three hosts, 6%. No formation energy was checked against a measurement. In r²SCAN+rVV10, and mostly in Mo and W dichalcogenides, a cell about twice as large moved formation energies and levels by 0.02 eV on average (under 1% of the mean energy or gap), though a shallow carrier's can move by 0.2. In that functional VASP repeated 49 formation energies to 0.02 eV on average (0.7% of their mean size), and 99 levels to under 0.01 eV (0.3% of the gap). In 59 cases from across this kind, a search with three times the starts found an HSE06 state that was over 0.1 eV lower (4% of a typical gap) at 10 of 195 charges, by up to 0.85 eV, though at none in a Mo or W dichalcogenide.", "definitions": "A defect counts as named while its guests stay near their sites and no other atom leaves its own by most of a bond. Other defects of the same atoms, such as swaps, weren't searched in full. Charge transition levels are thermodynamic, between the lowest shapes and spins found at each charge, and include the weakly screened energy of charging a sheet in vacuum. Of the band gaps, only the screened hybrid's and G₀W₀'s have that energy too, so a level just beyond another method's edge (a negative depth) can be inside a free sheet's gap. The screened hybrid's depths can be a few tenths of an eV too large, as its gap is mostly wider than G₀W₀'s and lacks spin–orbit coupling. A substrate or a dielectric would narrow the gap, and make donors and acceptors shallower. A carrier spreads over the cell if its mean weight on the outer half of the atoms is over 60% of that on all. A charge that is only such a carrier isn't counted, and a method that doesn't hold a charge has no value for its levels. A defect that is positive at mid-gap acts as a donor, and one that is negative as an acceptor, while a neutral one may still be a deep trap. There two charges are given where a level lies within 0.1 eV, and a neutral defect's spread carrier counts as given up. The screening length is 2π times the in-plane polarisability. One-electron levels are Kohn–Sham eigenvalues above that method's valence band, aligned by the far atoms with no charge correction. They're among the ten bands on either side of the last filled one, less those that spread over the cell. Without spin or spin–orbit coupling each holds two electrons. HSE06's solid reservoirs have r²SCAN+rVV10's cells, which are scaled to its own minimum unless they hold layers, chains or molecules. In a limit that is rich in one of the host's elements, the monolayer sets the other's, and no further compound is considered. A method in which the monolayer is unstable against its elements has no such limits. Heights count from the bent sheet, and nearest atoms are in Å from the defect's middle, with z along the normal. Moments are Hirshfeld's. A small v is a vacancy.", "notes": ["The bottom of this sheet's conduction band is a weakly bound state near the vacuum level, so depths from it are less sure.", "As_B–H_ad(-1) bends or strains the whole cell, so its energy depends on the cell's size.", "At the charge +2, r²SCAN+rVV10 didn't hold a further hole at the defect.", "At the charge -2, r²SCAN+rVV10 didn't hold a further electron at the defect."], "host_values": {"lattice_constants_Å": {"HSE06": [2.495], "r²SCAN+rVV10": [2.499], "rev-vdW-DF2": [2.509]}, "bonds_in_HSE06_Å": {"B–N": [1.44]}, "band_gap_eV": {"HSE06": 5.67, "screened hybrid": 7.72, "r²SCAN+rVV10": 5.21, "rev-vdW-DF2": 4.36, "r²SCAN+rVV10 with spin–orbit coupling": 5.21, "G₀W₀ from r²SCAN, on HSE06's structure": 7.34}, "valence_band_from_the_vacuum_eV": {"HSE06": -6.57, "screened hybrid": -7.85, "r²SCAN+rVV10": -6.04, "rev-vdW-DF2": -5.97, "r²SCAN+rVV10 with spin–orbit coupling": -6.04}, "static_screening_length_in_r²SCAN+rVV10_Å": 8.6, "formation_energy_eV_per_formula_unit": {"HSE06": -2.67, "r²SCAN+rVV10": -2.69, "rev-vdW-DF2": -2.55}}, "formation_energy_when_neutral_eV": {"caution": "Some of these results are doubtful; see the notes after them.", "from solid As (R-3m), H₂ gas and α-B": {"HSE06": 4.89, "r²SCAN+rVV10": 4.85, "rev-vdW-DF2": 4.82}, "on the two limits": "They are lower bounds, since a guest's own compounds with the host's elements may form first, which can raise them by several eV.", "B-rich, with As from solid As (R-3m) and H from H₂ gas": {"HSE06": 4.89, "r²SCAN+rVV10": 4.85, "rev-vdW-DF2": 4.82}, "N-rich, with As from solid As (R-3m) and H from H₂ gas": {"HSE06": 2.22, "r²SCAN+rVV10": 2.17, "rev-vdW-DF2": 2.27}, "notes_on_the_results": {"caution": ["The defect bends or strains the whole cell, so its energies depend on the cell's size, and a substrate would change them."]}}, "energy_to_part_it_into_its_two_neutral_defects_eV": {"HSE06": 1.41, "r²SCAN+rVV10": 1.46, "rev-vdW-DF2": 1.52}, "charge_with_the_Fermi_level_at_mid_gap": {"HSE06": "0", "screened hybrid": "0", "r²SCAN+rVV10": "0", "rev-vdW-DF2": "0"}, "charges_stable_within_the_gap": {"HSE06": [1, 0, -1], "screened hybrid": [1, 0, -1]}, "charge_transition_levels": [{"transition": "(+1/0)", "from_the_vacuum_eV": {"HSE06": -4.74, "screened hybrid": -4.85, "r²SCAN+rVV10": -4.8, "rev-vdW-DF2": -4.92, "r²SCAN+rVV10 with spin–orbit coupling": -4.8}, "above_the_valence_band_eV": {"HSE06": 1.83, "screened hybrid": 3.0, "r²SCAN+rVV10": 1.24, "rev-vdW-DF2": 1.06, "r²SCAN+rVV10 with spin–orbit coupling": 1.24}, "below_the_conduction_band_eV": {"HSE06": 3.84, "screened hybrid": 4.72, "r²SCAN+rVV10": 3.96, "rev-vdW-DF2": 3.31, "r²SCAN+rVV10 with spin–orbit coupling": 3.96}}, {"transition": "(0/-1)", "from_the_vacuum_eV": {"HSE06": -2.21, "screened hybrid": -2.22, "r²SCAN+rVV10": -2.24, "rev-vdW-DF2": -2.55, "r²SCAN+rVV10 with spin–orbit coupling": -2.24}, "above_the_valence_band_eV": {"HSE06": 4.35, "screened hybrid": 5.63, "r²SCAN+rVV10": 3.8, "rev-vdW-DF2": 3.42, "r²SCAN+rVV10 with spin–orbit coupling": 3.8}, "below_the_conduction_band_eV": {"HSE06": 1.31, "screened hybrid": 2.09, "r²SCAN+rVV10": 1.41, "rev-vdW-DF2": 0.94, "r²SCAN+rVV10 with spin–orbit coupling": 1.41}}], "agreement_of_the_methods": "HSE06, r²SCAN+rVV10 and rev-vdW-DF2 agree on the sign of the formation energy from the elements, and span 0.07 eV, or 1% of the largest. HSE06, screened hybrid, r²SCAN+rVV10 and rev-vdW-DF2 agree on its charge at mid-gap. From the vacuum, the 4 functionals' (+1/0) levels span 0.18 eV, or 3% of HSE06's gap. From the vacuum, the 4 functionals' (0/-1) levels span 0.34 eV, or 6% of HSE06's gap.", "states": [{"charge": 1, "method": "HSE06", "net_spin_μB": 0, "structure": "One As lies 1.13 Å along the normal and 0.14 Å sideways from a site of B, with 3 N at 1.81 (×2) and 1.98 Å. One H lies 1.02 Å along the normal and 0.81 Å sideways from a site of B, with 1 N at 1.02 Å. The sheet bends by 0.5 Å across the cell. The As and the H are 2.35 Å apart.", "Bader_charges_e": ["As +1.60", "H +0.44"], "one_electron_levels_in_the_gap_eV": {"HSE06": ["3.93: empty, 48% on As, 25% on N, 24% on B", "4.70: empty, 40% on B, 30% on N, 28% on As", "4.95: empty, 48% on B, 27% on N, 15% on H, 9% on As", "5.45: empty, 66% on B, 26% on N, 7% on As", "5.52: empty, 45% on B, 36% on N, 15% on H"], "r²SCAN+rVV10 with spin–orbit coupling": ["3.05 (×2): empty", "3.91 (×2): empty", "4.22 (×2): empty", "4.71 (×2): empty", "4.97 (×2): empty", "5.14 (×4): empty"]}, "charge_correction_eV": 0.92, "nearest_atoms": ["As -0.15 0.09 1.45", "H 0.43 -0.25 -0.80", "N 0.99 -0.57 -0.02", "N -0.25 1.71 0.66", "N -1.61 -0.64 0.66", "B 0.98 -2.08 0.06", "B 2.29 0.19 0.06", "B 0.99 2.37 0.35", "B -1.56 -2.04 0.35", "B -1.54 2.36 0.50", "B -2.81 0.15 0.50", "N 2.22 1.61 0.20", "N -0.28 -2.73 0.20", "N -2.77 1.60 0.53"]}, {"charge": 0, "method": "HSE06", "net_spin_μB": 1, "structure": "One As lies 1.54 Å along the normal and 0.06 Å sideways from a site of B, with 2 N at 1.86 Å. From it, that site's other neighbours are 1 N at 2.79 Å. One H lies 0.76 Å along the normal and 0.55 Å sideways from a site of B, with 1 N at 1.01 Å. The sheet bends by 0.6 Å across the cell. The As and the H are 2.51 Å apart.", "largest_moments_μB": ["As 0.74", "N 0.05"], "Bader_charges_e": ["As +1.05", "H +0.41"], "one_electron_levels_in_the_gap_eV": {"HSE06": ["1.44: up, filled, 66% on As, 23% on N, 10% on B", "5.59: up, empty, 39% on As, 32% on B, 28% on N", "3.91: down, empty, 68% on As, 18% on N, 12% on B"], "r²SCAN+rVV10 with spin–orbit coupling": ["1.33: filled", "3.12: empty", "4.80: empty", "4.97: empty"]}, "nearest_atoms": ["As -0.19 0.11 1.82", "H 0.33 -0.20 -0.62", "N 1.19 -0.69 -0.46", "N -0.11 1.63 0.76", "N -1.47 -0.71 0.76", "B 1.12 -2.09 -0.16", "B 2.37 0.08 -0.17", "B 1.11 2.25 0.33", "B -1.40 -2.09 0.34", "B -1.39 2.27 0.55", "B -2.66 0.07 0.55", "N 2.33 1.51 0.07", "N -0.14 -2.78 0.08", "N -2.64 1.52 0.57"], "next_states_found": [{"higher_by_eV": {"HSE06": 1.6}, "net_spin_μB": 1, "structure": "One As lies 1.12 Å along the normal from a site of B, with 3 N at 1.83 Å. One H lies 1.49 Å from the sheet's middle plane, leaning from its nearest atom, with 1 B at 1.43 Å. The sheet bends by 0.7 Å across the cell. The As and the H are 3.45 Å apart."}]}, {"charge": -1, "method": "HSE06", "net_spin_μB": 0, "structure": "One As lies 1.15 Å along the normal and 0.11 Å sideways from a site of B, with 3 N at 1.79, 1.84 and 1.86 Å. One H lies 1.57 Å from the sheet's middle plane, leaning from its nearest atom, with 1 B at 1.24 Å. The sheet bends by 0.7 Å across the cell. The As and the H are 3.56 Å apart.", "Bader_charges_e": ["As +1.56", "H -0.66"], "one_electron_levels_in_the_gap_eV": {"HSE06": ["0.43: filled, 80% on N, 14% on B, 5% on As", "0.72: filled, 76% on N, 15% on B, 8% on As", "1.04: filled, 72% on N, 13% on B, 12% on As", "1.83: filled, 53% on N, 26% on H, 14% on B, 7% on As"], "r²SCAN+rVV10 with spin–orbit coupling": ["0.08 (×2): filled", "0.44 (×2): filled", "0.75 (×2): filled", "1.03 (×2): filled", "1.80 (×2): filled"]}, "charge_correction_eV": 0.92, "nearest_atoms": ["As -0.61 0.03 1.72", "H 1.34 -0.05 -1.26", "B 1.68 0.00 -0.07", "N -0.70 1.60 0.75", "N 0.66 -0.79 0.76", "N -2.08 -0.78 0.91", "N 1.76 1.49 0.33", "N 3.03 -0.71 0.08", "B -1.96 2.22 0.56", "B 0.55 -2.17 0.53", "B 0.56 2.23 0.45", "B -3.24 0.01 0.63", "B -1.99 -2.17 0.63", "N -3.22 1.47 0.60", "N -0.73 -2.89 0.62", "B 3.02 -2.13 0.10"], "next_states_found": [{"higher_by_eV": {"HSE06": 0.24}, "net_spin_μB": 0, "structure": "One As lies 1.73 Å along the normal and 0.17 Å sideways from a site of B, with 2 N at 1.94 Å. From it, that site's other neighbours are 1 N at 3.06 Å. One H lies 0.60 Å along the normal and 0.53 Å sideways from a site of B, with 1 N at 1.01 Å. The sheet bends by 0.6 Å across the cell. The As and the H are 2.59 Å apart."}]}], "lowest_neutral_shapes_of_the_search": [{"method": "r²SCAN+rVV10, roughly, in the small cell", "above_the_lowest_eV": 0.0, "net_spin_μB": 1, "structure": "One As lies 1.53 Å along the normal and 0.07 Å sideways from a site of B, with 2 N at 1.86 Å. From it, that site's other neighbours are 1 N at 2.80 Å. One H lies 0.78 Å along the normal and 0.56 Å sideways from a site of B, with 1 N at 1.01 Å. The sheet bends by 0.4 Å across the cell. The As and the H are 2.53 Å apart."}, {"method": "r²SCAN+rVV10, roughly, in the small cell", "above_the_lowest_eV": 1.06, "net_spin_μB": 1, "structure": "One As lies 1.13 Å along the normal from a site of B, with 1 H at 1.67 Å and 3 N at 1.81 (×2) and 1.91 Å. One H lies 2.33 Å along the normal and 1.22 Å sideways from a site of B, with 1 As at 1.67 Å. The sheet bends by 0.5 Å across the cell. The As and the H are 1.67 Å apart."}, {"method": "r²SCAN+rVV10, roughly, in the small cell", "above_the_lowest_eV": 1.46, "net_spin_μB": 1, "structure": "One As lies 1.12 Å along the normal from a site of B, with 3 N at 1.84 Å. One H lies 2.19 Å along the normal from a site of B, with 1 As at 3.32 Å. No covalent bond's length joins the H to the sheet. The sheet bends by 0.5 Å across the cell. The As and the H are 3.32 Å apart."}, {"method": "r²SCAN+rVV10, roughly, in the small cell", "above_the_lowest_eV": 1.5, "net_spin_μB": 1, "structure": "One As lies 1.12 Å along the normal and 0.06 Å sideways from a site of B, with 3 N at 1.83 (×2) and 1.84 Å. One H lies 1.50 Å from the sheet's middle plane, leaning from its nearest atom, with 1 B at 1.39 Å. The sheet bends by 0.4 Å across the cell. The As and the H are 3.47 Å apart."}], "run_times": ["r²SCAN+rVV10 single point in our DFT code (50 atoms): 9 s on 4 vCPUs (AMD EPYC).", "r²SCAN+rVV10 rough relaxations of the search, up to eight in turn, in our DFT code, 15 runs (51 atoms): 63 to 3,859 s each on 4 vCPUs (AMD EPYC 9755).", "relaxations with a learned potential, and not DFT (51 atoms): 6 s on one shared H100.", "r²SCAN+rVV10 single point in our DFT code, 5 runs (162 to 163 atoms): 28 to 130 s each on 16 vCPUs (AMD EPYC, AMD EPYC 9755, Intel Xeon 6975P-C).", "r²SCAN+rVV10 relaxation in our DFT code, 7 runs (163 atoms): 155 to 4,043 s each on 16 vCPUs (AMD EPYC 9755, Intel Xeon 6975P-C).", "HSE06 single point in our DFT code (162 atoms): 16 s on one H200.", "HSE06 relaxation in our DFT code, 7 runs (163 atoms): 15 to 44 s each on one H100.", "HSE06 search for a lower electronic state in our DFT code, 3 runs (163 atoms): 30 to 36 s each on one H100.", "r²SCAN+rVV10 search for a lower electronic state in our DFT code, 3 runs (163 atoms): 171 to 244 s each on 16 vCPUs (AMD EPYC 9755, Intel Xeon 6975P-C).", "screened hybrid single point in our DFT code (162 atoms): 33 s on one H200.", "screened hybrid single point with a search for a lower electronic state in our DFT code, 3 runs (163 atoms): 44 to 81 s each on one H100.", "rev-vdW-DF2 single point in our DFT code (162 atoms): 27 s on 16 vCPUs (AMD EPYC).", "rev-vdW-DF2 relaxation with a search for a lower electronic state in our DFT code, 3 runs (163 atoms): 145 to 478 s each on 16 vCPUs (AMD EPYC 9755).", "r²SCAN+rVV10 spin–orbit single point in our DFT code (162 atoms): 14 s on one H200.", "r²SCAN+rVV10 spin–orbit single point with a search for a lower electronic state in our DFT code, 3 runs (163 atoms): 12 to 53 s each on one H100."]}